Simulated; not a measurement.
{"step": "Al(N(CH3)2)3F* → Al(N(CH3)2)2F* + N(CH3)2*", "face": "D0₂₃-ZrAl₃(110)", "about": "Part of a network of reactions for the thermal atomic layer deposition of ZrAl3 on itself. The slab was cut from the crystal at rev-vdW-DF2's lattice (a = 4.007, c = 17.296 Å), and is 8.6 Å thick, with its lowest 57% of atoms held and Al outermost. In rev-vdW-DF2 it had the lowest surface energy of 26 endings of 5 low-index faces that aren't polar, each in its smallest cell, at chemical potentials midway between those of the film's equilibria with its two neighbouring solids. In rev-vdW-DF2's tests of this slab with Cl, CO and an adatom, a finer k-mesh than the energies' moved an energy of adsorption by up to 0.03 eV (1.9%), a wider cell (where the site was the same) by 0.01 eV (0.7%), and more held layers by 0.05 eV (3.6%), where the percentages are of those energies' mean size. The film is taken to be this form of the crystal, though it may grow in another, or be amorphous.", "method": "Plane-wave PAW DFT in our DFT code. rev-vdW-DF2 made the structures and vibrations, from starts that learned potentials proposed, and r²SCAN+rVV10, optB88-vdW and RPBE are single points on those structures. optB88-vdW is close kin to rev-vdW-DF2, so their agreement shows little, and RPBE has no dispersion, so it binds large fragments too weakly. A star marks what is adsorbed. Each fragment is alone in its cell on a clean face, where a film that grows is crowded and rough. Energies are electronic, with no zero-point energy unless they say so. The slab is Al110Zr30, with its lowest 80 atoms held, in a cell of 2.45 nm² by 25 Å, with a dipole correction. Its k-mesh is 2×2 shifted for structures and 2×2 shifted for energies, which are extrapolated from a Gaussian smearing of 0.2 eV. Each energy had a search for lower electronic states. rev-vdW-DF2's also tested for a magnet, and the other methods have spin only where it found one. Wavenumbers are with the slab held still, so by the reduced mass the stretch of a bond to one of its atoms is too low, by up to about half where that atom is much the lighter. Reactants and products are each at their lowest found, and apart, from runs that aren't among those timed here. Atoms count as bonded within 1.22 times the sum of their covalent radii plus 0.1 Å, and hollows of different stacking aren't told apart.", "search": "The learned potential PET-MAD began 18 scans and 40 guesses with the bonds half made, and refined the lowest, which it also tried at 24 other places. Another learned potential climbed from 32 copies of the lowest tops. DFT tried 4 of the lowest paths, and a lower one may exist. Moves between sites and conformers are taken to be faster than the step. One calculator jumped between all these structures, which is the likely cause of any warning on its trajectory's energy.", "known_errors": ["Against 15 barriers of small molecules on Ru, Rh, Ir and NiAl, derived from measurements (three are those of functionals that match molecular beams, one of them RPBE), the mean absolute error was 0.41 eV (46% of the mean size) in rev-vdW-DF2, 0.50 (55%) in r²SCAN+rVV10, 0.35 (39%) in optB88-vdW and 0.16 (18%) in RPBE. On average rev-vdW-DF2 put the 7 from the gas 0.56 eV (77%) too low, the 5 splittings on the surface 0.29 eV (31%) too low and the 3 recombinations 0.28 eV (22%) too high. In rev-vdW-DF2, 29 differences between them of over 0.2 eV (0.87 on average) were 58% off, and 86% had the right sign. So rev-vdW-DF2 missed our pass mark (0.2 eV and 25%, with differences under 50% off and 85% right in sign). RPBE met it. Trends between faces are barely tested. No measured case had a halogen, a precursor or a large ligand, or was on Mo or a silicide.", "In all 26 whole reactions that were checked against tabulated enthalpies (of metal halides, carbonyls and RuO₄), all four methods put the way from the gaseous precursor to the film too far uphill, by a mean 1.6 to 1.9 eV a molecule (47% to 57% of the mean size). Their spread doesn't show this error, and how it's shared among the steps is unknown.", "A random 162 steps were searched again on PET-MAD alone, about three times as hard and from another seed. In rev-vdW-DF2 its top was over 0.1 eV lower (about 14% of a typical barrier) in 24, and that much higher in 11. Only 10 of the lower ones were converged saddles that lead to the products, and those were at most 0.5 eV lower.", "As a test of the program alone, VASP made r²SCAN+rVV10 single points on the same structures for 1099 steps of smaller fragments without spin. Its barriers differed from our DFT code's by a mean 0.004 eV (0.6% of their mean size), and by at most 0.03."], "outcome": "The top is a saddle that was converged on DFT's forces, with a negative curvature along its mode. DFT relaxations from its two sides gave the structures before and after it. Those could stop at 0.05 eV/Å, so either may be a shelf and no true minimum.", "top_above_the_reactants_eV": {"rev-vdW-DF2": 0.34, "r²SCAN+rVV10": 0.39, "optB88-vdW": 0.38, "RPBE": 0.31, "range": "0.08 eV, 23% of their mean size (0.05 eV without RPBE)"}, "reaction_energy_eV": {"rev-vdW-DF2": -1.27, "r²SCAN+rVV10": -1.33, "optB88-vdW": -1.15, "RPBE": -1.48, "range": "0.33 eV, 25% of their mean size (0.18 eV without RPBE)", "signs": "agree"}, "rates": {"about": "By transition-state theory, at kT/h over the highest in free energy of the top and the two sides, with no tunnelling, diffusion or count of equivalent paths. Where two fragments meet, a constant is per site, and is to be multiplied by both coverages. The adsorbate's atoms vibrate harmonically on a rigid slab, with imaginary modes and those under 50 cm⁻¹ raised to that, which understates the entropy of what is loosely bound.", "°C": [200, 300, 400], "forward": {"rev-vdW-DF2_zero_point_change_to_the_top_eV": -0.06, "rev-vdW-DF2_prefactor_over_the_top_at_300_°C_per_s": "8.0e+12", "log10_rate_constant_per_s": {"rev-vdW-DF2": [9.8, 10.4, 10.8], "r²SCAN+rVV10": [9.3, 10.0, 10.4], "optB88-vdW": [9.4, 10.1, 10.5], "RPBE": [10.2, 10.7, 11.1], "range": [0.9, 0.7, 0.7], "range_without_RPBE": [0.5, 0.4, 0.4]}}, "backward": {"rev-vdW-DF2_zero_point_change_to_the_top_eV": 0.0, "rev-vdW-DF2_prefactor_over_the_top_at_300_°C_per_s": "3.4e+12", "log10_rate_constant_per_s": {"rev-vdW-DF2": [-4.6, -1.6, 0.5], "r²SCAN+rVV10": [-5.8, -2.6, -0.4], "optB88-vdW": [-3.8, -1.0, 1.0], "RPBE": [-6.5, -3.2, -0.9], "range": [2.7, 2.2, 1.9], "range_without_RPBE": [2.0, 1.6, 1.4]}}}, "in_rev-vdW-DF2": {"apart": {"Al(N(CH3)2)3F*": "Al to 1 Al; N to 1 Al (×3)", "Al(N(CH3)2)2F*": "Al to 3 Al and 1 Zr; N to 1 Al (×2); F to 1 Al", "N(CH3)2*": "N to 2 Al"}, "along_the_path": {"before": {"eV_against_the_top_on_the_structures_mesh": -0.32, "parting_Al1–N15_Å": 2.03, "bonded": "Al to 1 Al; N to 1 Al (×3)"}, "top": {"eV_against_the_top_on_the_structures_mesh": 0.0, "parting_Al1–N15_Å": 2.71, "bonded": "Al to 2 Al and 1 Zr; N to 1 Al (×3)"}, "after": {"eV_against_the_top_on_the_structures_mesh": -0.2, "parting_Al1–N15_Å": 3.71, "bonded": "Al to 2 Al and 1 Zr; N to 1 Al (×3)"}}, "at_the_top": {"bonds_to_the_slab_Å": {"Al1–Al(s)": [2.92, 3.0], "Al1–Zr(s)": [3.38], "N6–Al(s)": [2.0], "N15–Al(s)": [1.9], "N24–Al(s)": [1.98]}, "own_bonds_Å": {"Al1–N6": 1.97, "C2–N6": 1.48, "N6–C7": 1.48, "C11–N15": 1.46, "N15–C16": 1.46, "Al1–N24": 2.02, "C20–N24": 1.48, "N24–C25": 1.48, "Al1–F29": 1.71}, "bader_charge_e": -1.61, "bader_charges_e": {"Al1": 1.89, "C2": 0.28, "N6": -1.51, "C7": 0.3, "C11": 0.33, "N15": -1.38, "C16": 0.32, "C20": 0.27, "N24": -1.49, "C25": 0.29, "F29": -0.88}, "work_function_eV": {"clean": 4.21, "with_it": 4.05}, "d_band_centre_of_the_bonded_atoms_when_clean_eV": 1.24, "largest_move_of_a_slab_atom_Å": 0.26, "wavenumbers_cm-1": "95i 68 74 79 97 133 143 145 158 175 192 200 202 212 213 225 241 246 254 273 298 304 307 333 351 379 386 473 501 504 515 532 699 877 891 906 1008 1020 1025 1066 1069 1073 1079 1092 1096 1116 1133 1136 1192 1196 1202 1375 1376 1380 1394 1401 1403 1406 1410 1412 1423 1425 1428 1431 1437 1447 1449 1456 1464 2826 2851 2856 2865 2881 2906 2909 2917 2937 2944 2960 2962 2967 2967 2977 3012 3028 3050", "structure_Å": "Al1 0.00 0.00 1.86; C2 2.01 -1.90 2.30; H3 2.63 -1.20 1.72; H4 2.44 -2.91 2.18; H5 2.06 -1.63 3.36; N6 0.61 -1.87 1.82; C7 -0.12 -2.91 2.60; H8 -0.24 -2.60 3.65; H9 -1.10 -3.11 2.16; H10 0.45 -3.85 2.56; C11 3.33 1.09 2.97; H12 3.87 0.26 2.50; H13 2.95 0.75 3.95; H14 4.06 1.90 3.15; N15 2.22 1.54 2.12; C16 1.61 2.70 2.78; H17 1.33 2.45 3.82; H18 0.68 3.01 2.27; H19 2.28 3.58 2.78; C20 -2.46 1.25 2.28; H21 -3.55 1.37 2.12; H22 -2.24 1.37 3.35; H23 -1.95 2.05 1.72; N24 -2.02 -0.09 1.82; C25 -2.75 -1.07 2.66; H26 -3.82 -0.81 2.68; H27 -2.37 -1.07 3.70; H28 -2.68 -2.08 2.25; F29 0.07 0.37 3.53; Zr(s) 0.22 0.62 -1.45; Al(s) 0.39 -2.07 -0.15; Al(s) -2.21 -0.44 -0.12; Al(s) 2.43 1.60 0.24"}}, "notes": ["Whatever has over nine atoms other than H is in a wider cell than the rest. Each energy is taken against its own cell's clean slab."], "run_times": ["a search for a fragment's poses with the learned potential PET-MAD (169 atoms): 1,620 s on 16 vCPUs (AMD EPYC).", "a search for a step's saddles with the learned potential PET-MAD (169 atoms): 869 s on 16 vCPUs (AMD EPYC).", "rev-vdW-DF2 search for a saddle and its ends in our DFT code, with the learned potential PET-MAD choosing the steps, 2 runs (169 atoms): 869 to 1,316 s each on 16 vCPUs (AMD EPYC).", "rev-vdW-DF2 relaxation of a slab in our DFT code (140 atoms): 65 s on 16 vCPUs (AMD EPYC).", "rev-vdW-DF2 single point on a slab in our DFT code, with a search for lower electronic states, 3 runs (140 to 169 atoms): 113 to 426 s each on 16 vCPUs (AMD EPYC, Intel Xeon).", "r²SCAN+rVV10 single point on a slab in our DFT code, with a search for lower electronic states, 2 runs (140 to 169 atoms): 155 to 190 s each on 16 vCPUs (AMD EPYC).", "optB88-vdW single point on a slab in our DFT code, with a search for lower electronic states, 2 runs (140 to 169 atoms): 55 to 185 s each on 16 vCPUs (AMD EPYC, Intel Xeon).", "RPBE single point on a slab in our DFT code, with a search for lower electronic states, 2 runs (140 to 169 atoms): 46 to 64 s each on 16 vCPUs (AMD EPYC).", "searches for saddles and their ends with a learned potential, and not DFT (169 atoms): 36 s on one shared H100.", "rev-vdW-DF2 force constants of an adsorbate by finite differences in our DFT code, 5 runs (169 atoms): 1,241 to 2,828 s each on 16 vCPUs (AMD EPYC, Intel Xeon)."]}